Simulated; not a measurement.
{"formula": "MgPd9Zn2", "space_group": "P4/mmm", "property": "orbital make-up of the electronic states", "method": {"name": "r²SCAN, with Löwdin's projections of the states", "program": "our DFT code", "known_error": "In our tests on 61 crystals, our DFT code and VASP agreed within 0.05 eV on a centre and 1 point on a share nine times in ten, but another choice of orbitals often changes a share by 10 to 60% of itself, and typically moves a centre by 0.1 eV, or by 0.3 for an early metal's d and 0.7 for a metal's p."}, "notes": ["Our DFT code projects the states on free atoms' orbitals, made orthogonal by Löwdin's method, and our own script averages over energy, so counts and shares are approximate.", "A shell's centre is the mean energy of the middle 80% of its filled states, over all its element's atoms, and its marks are the means around their 10% and 90% points. Its count includes its share of the bonds, so a formally empty shell has one too.", "In our tests against measurement (in arXiv:1505.05245 and arXiv:2007.11150), r²SCAN put the d states of Zn and Cd 1.6 to 3.2 eV too high.", "Energies are from the Fermi level, and states are counted down to −12 eV, or −17 for Zn 3d. A shell may have gaps between its marks, so its centre is a mean and needn't be a level. Weight in a distant band can pull a mark far out, and the centre too.", "Densities of states are of both spins, and are converged to about 5%, except beside narrow peaks and in dips. Those at the Fermi level are averaged over about 0.1 eV, so beside a steep edge they take in its tail.", "The rest of the states lies in shells that aren't named, such as most elements' outer s, or in no orbital, as between the atoms. Most metals' empty p shells aren't projected on, so their neighbours' counts and shares take in part of that weight."], "values": {"filled_shells": {"Pd 4d": {"electrons_per_atom": 9.4, "centre_eV": -2.61, "lower_mark_eV": -4.5, "upper_mark_eV": -0.8}, "Zn 3d": {"electrons_per_atom": 10.0, "centre_eV": -7.01, "lower_mark_eV": -7.1, "upper_mark_eV": -6.4}}, "states_at_the_fermi_level_per_eV_per_atom": 0.95, "mean_states_per_eV_per_atom_in_ranges_from_the_fermi_level": {"−1.5 to 0 eV": 1.35, "−0.3 to 0 eV": 1.06, "0 to 0.3 eV": 0.73, "0 to 1.5 eV": 0.32}, "shares_at_the_fermi_level_percent": {"Pd 4d": 84, "the rest": 15}, "states_at_the_fermi_level_per_eV_per_atom_of_its_element": {"Pd 4d": 1.07, "Zn 3d": 0.012}}, "structure": {"cell": {"a": 3.893, "c": 11.667}, "sites": [["Mg", "1a", 0, 0, 0], ["Pd", "1c", 0.5, 0.5, 0], ["Pd", "2e", 0, 0.5, 0.5], ["Pd", "2h", 0.5, 0.5, 0.3349], ["Pd", "4i", 0, 0.5, 0.1713], ["Zn", "2g", 0, 0, 0.3366]], "relaxed_in": "r²SCAN", "starting_structure": "a calculated one from the Alexandria database"}, "ground_state": {"method": "r²SCAN", "program": "our DFT code", "energy_above_hull_meV_per_atom": 44, "magnetic_order": "none"}, "notes_on_the_results": {"notes": ["Within 1.5 eV of the Fermi level the density of states, per eV and atom and averaged over about 0.1 eV, is highest (2.67) at −1.45 eV. It stays above half of that from −1.98 to −0.83 eV, which reaches beyond those 1.5 eV. Within 1.5 eV of the Fermi level it is lowest (0.15) at the upper end of that range."]}, "run_times": {"this_property": ["Our DFT code, r²SCAN single point with density of states (12 atoms, 243 k-points, 1,734-point k-mesh for the density of states): 15 s on 16 vCPUs (AMD EPYC)."]}}